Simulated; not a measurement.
{"formula": "Ba3Au4Ga4", "space_group": "Immm", "property": "optical response and colour of a metal", "method": {"name": "r²SCAN", "program": "dft", "known_error": "In our tests on 21 metals, its reflectance near 633 nm missed the measured one by 4 percentage points in the median, but by 19 to 28 in copper, TiN and AuAl₂, and in an earlier test by 38 in VN."}, "notes": ["The spectrum is that of independent particles, without local fields or spin–orbit coupling. The free electrons' damping isn't calculated, but taken as 0.1 eV. The transitions between bands are smeared by 0.1 eV, and their lifetimes, which would smooth peaks and dips, are left out.", "A reflectance is a flat surface's at normal incidence, and the colour is that of its mirror reflection in daylight. They and ε are means over polarisations. The film is free-standing and has that mean ε, and the sunlight is AM1.5G. The sphere is far smaller than the wavelength, and a value for a range is a mean over photon energy.", "r²SCAN puts the filled d bands of Au too high, so any transitions from them begin too low, in a true metal by some tenths of an eV.", "The lowest plasmon is taken as the first energy at which ε₁ rises through zero with an ε₂ under 2, or under 5 if that zero is sharp. The strongest peak of energy loss can lie far higher. Over 8 eV ε₁ often grazes zero, so the plasmon can be many eV wide, and another zero could have counted. Its energy hasn't been tested against measurement."], "values": {"unscreened_plasma_energy_of_free_electrons_eV": 3.65, "least_unscreened_plasma_energy_over_polarisations_eV": 2.68, "polarisation_of_plasmon_and_onset": "along b", "lowest_plasmon_eV": 10.46, "interband_onset_eV": null, "reflectance_percent": {"450 nm": 57, "550 nm": 59, "633 nm": 62, "650 nm": 62}, "permittivity_at_633_nm": {"ε1": -8.1, "ε2": 13}, "interband_ε2": {"0.5 eV": 65, "0.75 eV": 52, "1 eV": 35, "1.25 eV": 30, "1.5 eV": 22, "2 eV": 12, "3 eV": 5.1, "5 eV": 6.6}, "plasmonic_quality_−ε1/ε2_at_633_nm": 0.63, "colour_CIELAB": {"L*": 81, "a*": 0, "b*": 3, "C*": 3}, "sunlight_absorbed_by_an_opaque_piece_percent": 36, "daylight_through_a_10_nm_film_percent": 35, "width_of_hyperbolic_range_eV": 0.0, "absorption_of_a_small_sphere_in_water_um2_per_um3": {"400 to 700 nm": 31, "700 to 1350 nm": 5.4}, "mean_interband_ε2_from_800_to_2500_nm": 39}, "structure": {"cell": {"a": 4.597, "b": 4.628, "c": 26.705}, "sites": [["Ba", "2a", 0, 0, 0], ["Ba", "4j", 0.5, 0, 0.3496], ["Au", "4i", 0, 0, 0.4455], ["Au", "4j", 0.5, 0, 0.1991], ["Ga", "4i", 0, 0, 0.2499], ["Ga", "4j", 0.5, 0, 0.1012]], "relaxed_in": "r²SCAN", "starting_structure": "a calculated one from the Alexandria database"}, "ground_state": {"method": "r²SCAN", "program": "dft", "energy_above_hull_meV_per_atom": 39, "magnetic_order": "none"}, "notes_on_the_results": {"notes": ["The free electrons' plasma energy is 3.65 eV (4.0 along a, 4.1 along b and 2.7 along c). The plasmon is given for light polarised along b, where the crystal conducts best. That polarisation's ε₁ first rises through zero at 3.83 eV, but with an ε₂ of 4.7 that is too damped to count as a plasmon. With such a loss a zero counts only if its width is under a fifth of its energy, and this one's width is 2.28 eV. The lowest zero that is sharp, or has little loss, is the plasmon at 10.46 eV.", "Up to 8 eV, the mean ε₂ of the transitions between bands has a local peak of 6.9 at 5.1 eV. For light polarised along b, the ε₂ of the transitions between bands is already over 1 at 0.3 eV, the lowest energy that is looked at, so no onset is given. A clear window, in which it stays under 1 just above the plasmon, is looked for only where the plasmon lies under 5 eV.", "At 633 nm, by axis, ε is −4.6 + 9.4i along a, −12 + 13i along b and −7.5 + 17i along c. Depending on the polarisation, it reflects 54% along a, 70% along b and 61% along c, a contrast of 16 points.", "Between 0.5 and 5 eV, a small sphere of it in water absorbs with its most prominent peak at 3.24 eV, where its cross-section for each volume is 65 μm² per μm³ and ε is −3.0 + 4.3i for the polarisation that absorbs most. The sphere's plasmon needs ε₁ near −3.5 and a small ε₂.", "From 4.67 eV to 5.46 eV, ε₁ is negative for one polarisation and positive for another, and that is the widest of several such stretches. But to count as hyperbolic it has to be larger in size than ε₂ in both, and no such range is 0.05 eV wide. Within that stretch it comes nearest at 5.07 eV, where ε is 2.1 + 7.5i along a, −0.21 + 6.3i along b and −1.9 + 6.8i along c."]}, "run_times": {"this_property": ["r²SCAN single point with independent-particle optics (11 atoms, 200 k-points, 176 bands, k·p interpolation between the k-points): 2.9 min on 4 vCPUs (AMD EPYC)."]}}